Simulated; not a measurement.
{"formula": "Ca2Bi2Se5", "space_group": "P-3m1", "property": "point defect", "of": {"defect": "Sn on Bi's site"}, "method": {"name": "HSE06 supercell at one k-point, with the atoms held where r²SCAN+rVV10 left them after a search in PBEsol, and corrected for its size", "program": "VASP 6.6.1, with our DFT code for the band gap and the permittivities, and pydefect 0.10.1 for the correction", "known_error": "Twenty donors' levels were 0.13 eV from measured ones on average, but the eight deeper than 0.1 eV were 0.3 off and the worst 1.2; it binds localised holes less deeply than our study in r²SCAN, by up to 2 eV in the widest gaps."}, "notes": ["Charges from +1 to −1 were calculated, in a supercell of 63 atoms whose images lie 11.0 Å apart. There, at one mean-value k-point, away from Γ, VASP relaxed nine defect structures with PBEsol, and then, with r²SCAN+rVV10, the best at each charge that the defect held. A relaxation stops, often at its first step in the second functional, once it is predicted to gain under 4 meV more in the first or 8 meV in the second, and that gain is counted. One that runs out of steps may have up to 50 meV left. The size correction (after Kumagai and Oba) uses a static permittivity of 12 to 37 by axis.", "Only the nearest neighbours are listed, so longer bonds may be left out.", "The remaining notes are on the crystal's structure and ground state.", "The ground state's two gaps alone don't show whether spin–orbit coupling has inverted the bands.", "Without spin–orbit coupling, the gap in r²SCAN+rVV10 of a compound of Pb, Bi or Po can be far wider than the real one, as it is in PbTe and Bi₂Te₃.", "With spin–orbit coupling a gap in r²SCAN+rVV10 is usually too narrow, unless the bands are inverted, so it needn't be nearer the real one than the gap without."], "caution": "Some of these results are doubtful; see the notes after them.", "values": {"host_band_gap_eV": 1.44, "stable_charges": [1, 0, -1], "transition_levels": [{"charges": "+1/0", "above_valence_band_eV": 0.58, "below_conduction_band_eV": 0.86}, {"charges": "0/-1", "above_valence_band_eV": 0.62, "below_conduction_band_eV": 0.82}]}, "structure": {"cell": {"a": 4.163, "c": 16.638}, "sites": [["Ca", "2d", "1/3", "2/3", 0.1027], ["Bi", "2c", 0, 0, 0.3227], ["Se", "1a", 0, 0, 0], ["Se", "2d", "1/3", "2/3", 0.4147], ["Se", "2d", "1/3", "2/3", 0.7955]], "relaxed_in": "r²SCAN+rVV10", "starting_structure": "a calculated one, made by putting other elements into a structure from the Materials Project or the Crystallography Open Database and relaxing it with the learned potential PET-OMat"}, "ground_state": {"method": "r²SCAN+rVV10", "program": "our DFT code", "energy_above_hull_meV_per_atom": 15, "magnetic_order": "none"}, "notes_on_the_results": {"notes": ["VASP then ran HSE06 on four of the defect's structures and on the perfect cell, with the atoms held. Those are the states that were stable in r²SCAN or might become so, and the hybrid hasn't tested any other charge. The valence-band top is the perfect cell's highest level, moved by r²SCAN's step from its k-point to the true top, and the gap of 1.4 eV is HSE06's by our DFT code. These values leave out spin–orbit coupling, which narrows the ground state's gap by 0.69 eV.", "As the Fermi level rises through the gap, the defect's charge goes from +1 to 0, then −1. (+1/0) lies 0.58 eV above the valence-band top and 0.86 eV below the conduction-band bottom. (0/−1) lies 0.62 eV above the valence-band top and 0.82 eV below the conduction-band bottom.", "Counting from the valence-band top, the study from r²SCAN+rVV10's energies, in the same gap, has (+1/0) at 0.49 eV; (0/−1) at 0.64 eV. That study's energy at a charge of 0 isn't plain r²SCAN's, whose self-interaction tends to spread a carrier. The trapped hole's energy is taken from its orbital, as calculated in the same structure without that carrier.", "At a charge of −1, it has 6 Se at 2.89 to 3.16 Å, where Bi had 6 Se at 2.85 to 3.11 Å. At a charge of 0, with one unpaired electron and 46% of the atoms' spin on one Sn and one Se, it has 6 Se at 2.76 to 3.10 Å, where Bi had 6 Se at 2.85 to 3.11 Å. At a charge of +1, it has 6 Se at 2.69 to 2.93 Å, where Bi had 6 Se at 2.85 to 3.11 Å.", "With self-interaction taken out, the study in r²SCAN traps a hole 0.64 eV from the valence-band top, at a charge of 0. Methods can differ by half an eV or more on such a carrier, even on one structure.", "The charge 0 is stable by only 0.02 eV, which is within this method's error, so it may not be stable at all."]}, "run_times": {"this_property": ["Our DFT code, r²SCAN single point, 2 runs (9 atoms): 6 s (36 k-points) and 13 s (225 k-points) on 4 vCPUs (AMD EPYC).", "Our DFT code, r²SCAN single point with band energies, 2 runs (9 atoms, 36 k-points): 7 s (bands at 5 k-points) and 18 s (bands at 59 k-points) on 4 vCPUs (AMD EPYC).", "Our DFT code, HSE06 single point (9 atoms, 98 k-points): 47 s on 16 vCPUs (AMD EPYC).", "Our DFT code, r²SCAN single point with band energies (9 atoms, 98 k-points, bands at 4 k-points): 9 s on 4 vCPUs (AMD EPYC).", "Our DFT code, r²SCAN DFPT Γ-point phonons, permittivity and Born charges with their ground state (9 atoms, 144 k-points, further k-points of its own for the field's response): 55 s on 16 vCPUs (AMD EPYC).", "pydefect, finite-size charge corrections, 17 runs: 3 s each on 4 vCPUs (AMD EPYC), summing to 51 s.", "Its runs, timed or not, include those on the perfect crystal, and the semilocal search for the defect's structures."]}}